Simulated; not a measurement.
{"formula": "Ti3InN", "space_group": "Cmcm", "property": "electric field gradients and quadrupole couplings", "method": {"name": "r²SCAN", "program": "dft", "known_error": "In our tests on 74 crystals, 83 quadrupole couplings of various elements lay typically 10% from the measured ones, and within 25% four times in five, though small ones can be far off."}, "notes": ["The gradients are for atoms at rest. Vzz is the tensor's principal value of largest size. A coupling is the size of eQVzz/h, for the isotope's tabulated quadrupole moment Q (Stone, IAEA, INDC(NDS)-0833, 2021). A site's number counts its element's sites in the structure's order.", "Spin–orbit coupling is left out, which can move the gradients at and beside In. In our tests it moved some heavy elements' by next to nothing, and Bi's in Bi₂Se₃ by over half."], "caution": "Some of these results are doubtful; see the notes after them.", "values": {"sites": {"Ti1": {"Vzz_1e21_V_per_m2": 6.66, "asymmetry": 0.1, "isotope": "49Ti", "quadrupole_coupling_size_MHz": 39.8, "highest_NQR_line_MHz": 8.52}, "Ti2": {"Vzz_1e21_V_per_m2": 3.96, "asymmetry": 0.34, "isotope": "49Ti", "quadrupole_coupling_size_MHz": 23.6, "highest_NQR_line_MHz": 5.01}, "In": {"Vzz_1e21_V_per_m2": 17.4, "asymmetry": 0.28, "Vzz_axis": "along a (towards a neighbouring In)", "isotope": "115In", "quadrupole_coupling_size_MHz": 325, "highest_NQR_line_MHz": 53.8}, "N": {"Vzz_1e21_V_per_m2": 0.94, "asymmetry": 0.15, "isotope": "14N", "quadrupole_coupling_size_MHz": 0.466, "highest_NQR_line_MHz": 0.368}}}, "structure": {"cell": {"a": 3.098, "b": 11.34, "c": 8.536}, "sites": [["Ti", "4c", 0, 0.0271, 0.25], ["Ti", "8f", 0, 0.3843, 0.0333], ["In", "4c", 0, 0.7453, 0.25], ["N", "4a", 0, 0, 0]], "relaxed_in": "r²SCAN", "starting_structure": "a calculated one from the Open Quantum Materials Database"}, "ground_state": {"method": "r²SCAN", "program": "dft", "energy_above_hull_meV_per_atom": 0, "magnetic_order": "none"}, "notes_on_the_results": {"notes": ["By Löwdin's projections, In's p orbital along the axis of Vzz holds 0.75 electrons, and the two across it 1.03 each on average. These counts move charge from anions to cations, so they compare only between sites with like neighbours, and to about 0.03 electron. In our tests such counts followed large changes of a gradient, but not always those of about 10%.", "At Ti1, Ti2 and N, a coarser mesh of k-points may change the gradient by up to a quarter, or by 0.04 × 10²¹ V/m² where it is small."]}, "run_times": {"this_property": ["r²SCAN single point with electric field gradients, 2 runs (10 atoms): 18 s (1,500 k-points) and 19 s (2,880 k-points) on 16 vCPUs.", "r²SCAN single point (10 atoms, 648 k-points): 33 s on 4 vCPUs (AMD EPYC).", "Together these used 12 vCPU-minutes."]}}